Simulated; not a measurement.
{"material": "AlN with Zn on 4.17% of the cation sites and Ti on 4.17% of the cation sites, stress-free", "series": ["AlN with 2 X on cation sites and 2 Ti on cation sites, in a cell of 48 formula units, stress-free: the element X changes", "Wurtzites with 2 Zn on cation sites and 2 Ti on cation sites, in a cell of 48 formula units, stress-free: the host changes", "AlN with 2 Zn on cation sites and 2 X on cation sites, in a cell of 48 formula units, stress-free: the element X changes", "AlN with n Zn on cation sites and n Ti on cation sites, in a cell of 48 formula units, stress-free: the number n changes"], "method": "Plane-wave PAW DFT in our DFT code, with static nuclei, in a neutral periodic cell of 48 formula units, Al44Zn2Ti2N48. Structures were searched with the learned potential PET-MAD, which also proposed the steps, and relaxed on r²SCAN+rVV10's forces at the k-point (¼, ¼, ¼). Values in r²SCAN, PBEsol and LDA are each relaxed again in that functional, on its own lattice, and HSE06's are single points on the r²SCAN+rVV10 structures. Energies, gaps and charges are taken on four k-points that include Γ, after a search for lower electronic states, which also tries spin in the main method, and in the others if the gap is narrow. A gap is between the last filled and the first empty level there, a defect's included. The smooth cutoff is centred at 570 eV, or 510 eV in HSE06. The cell's size and c/a are free, and it keeps its hexagonal shape. The cations are in one fixed quasi-random arrangement. Coordinations are Hoppe's effective ones, with their weighted bond lengths. The dopants' and vacancies' sites aren't searched again in the reversed state, so it can differ in energy. Uniform reversal is a climbing elastic band on which the columns of atoms along c are held in step. The atoms are otherwise free. A barrier is its top over the starting state. That top wasn't tested for a second unstable direction, so a lower way may lie beside it. The polarisation is half the charge that a reversal moves along c, by Berry phases. Those phases, and the images' and the reversed state's energies, are at (¼, ¼, ¼). The steepest slope is the field along c at which the band's own path would run downhill throughout. Nothing is relaxed in a field, so it only estimates the intrinsic coercive field. Real films switch by nuclei and moving walls, at lower fields. The free path holds no atoms, and its barrier depends on the cell's size. It was searched with PET-MAD, on which its way between the saddles rests. The other methods have only the saddle that is highest in the main one.", "known_errors": ["The checks against measurements give mean differences, for r²SCAN+rVV10 unless another method is named. Our marks were set beforehand. A value's is in brackets, and changes between compositions or stresses have to be within 50% of their size, with 80% going the right way.", "The polarisation, against the remanent one of AlScN, AlBN, AlYN, AlGdN, GaScN and ZnMgO films: 7% off on 15 values (mark 10%); the changes are 37% off; 6 of 6 go the right way. This met our marks.", "The steepest slope of a uniform reversal's energy against its polarisation, in stress-free cells, against alloy films' coercive fields: 4.0 times as large on 9 values (mark 50%). This missed our marks. In clamped AlScN it's 6 times. Films switch by nuclei and moving walls.", "That slope's relative changes, against those of coercive fields: the changes are 39% off; 12 of 14 go the right way. This met our marks.", "Barriers have no measured values. Other dopants weren't checked, nor the effects of vacancies.", "VASP's r²SCAN+rVV10 differs by 1% on 6 barriers (of 228 meV per formula unit on average).", "In undoped crystals, on 24 barriers (of 409 meV per formula unit on average), the differences from the RPA are 3% for r²SCAN+rVV10, 4% for r²SCAN, 8% for PBEsol, 4% for LDA and 2% for HSE06.", "The free path is searched twice, the second time harder, and the lower sound one is kept. ", "Our DFT code warns that the Berry phases' mesh is coarse, but 2×2×4 k-points changed 7 polarisations by 0.2% at most.", "Another quasi-random arrangement of the dopants changed 12 uniform barriers by 4% on average, and 19 meV per formula unit at most."], "starting_state": {"r²SCAN+rVV10": {"a_A": 3.119, "c_A": 4.985, "c_over_a": 1.598, "mean_u": 0.3821, "least_and_most_buckling_of_a_column_A": [0.52, 0.61], "volume_per_cation_site_A3": 21.0, "by_element": {"Al": {"coordination": 4.0, "bond_A": 1.89, "bader_charge_e": 2.5}, "Zn": {"coordination": 4.0, "bond_A": 2.022, "bader_charge_e": 1.09}, "Ti": {"coordination": 4.0, "bond_A": 1.919, "bader_charge_e": 2.05}, "N": {"coordination": 4.0, "bond_A": 1.894, "bader_charge_e": -2.42}}}, "gap_eV": {"r²SCAN+rVV10": 3.1, "HSE06": 4.22}}, "uniform_reversal": {"by the layered hexagonal structure": {"motion": "Each buckled layer flattens, and buckles the other way.", "barrier_meV_per_formula_unit": {"r²SCAN+rVV10": 205.3, "r²SCAN": 214.4, "PBEsol": 174.0, "LDA": 172.4, "HSE06": 203.6}, "polarisation_uC_per_cm2": {"r²SCAN+rVV10": 133.3, "r²SCAN": 133.1, "PBEsol": 132.2, "LDA": 134.4}, "steepest_slope_as_a_field_there_and_back_MV_per_cm": {"r²SCAN+rVV10": [28.5, 28.2], "r²SCAN": [29.5, 29.4], "PBEsol": [24.6, 24.3], "LDA": [25.0, 24.7]}, "reversed_state's_energy_meV_per_formula_unit": {"r²SCAN+rVV10": 2.0, "r²SCAN": 2.0, "PBEsol": 1.8, "LDA": 1.8}, "r²SCAN+rVV10": {"anions'_mean_travel_against_the_cations_A": 1.175, "effective_charge_of_an_anion_over_that_travel_e": -2.98, "images": {"charge_switched_uC_per_cm2": [0.0, 8.3, 20.7, 39.0, 64.8, 98.8, 133.8, 168.1, 202.3, 228.1, 246.2, 258.3, 266.7], "energy_meV_per_formula_unit": [0.0, 16.6, 61.3, 124.6, 182.8, 205.4, 199.7, 205.4, 182.5, 124.2, 61.9, 18.4, 2.0], "largest_force_left_eV_per_A": 0.08}}, "top": {"r²SCAN+rVV10": {"a_A": 3.277, "c_A": 4.268, "c_over_a": 1.303, "mean_u": 0.5283, "least_and_most_buckling_of_a_column_A": [-0.13, -0.1], "volume_per_cation_site_A3": 19.85, "by_element": {"Al": {"coordination": 4.3, "bond_A": 1.928, "bader_charge_e": 2.52}, "Zn": {"coordination": 4.3, "bond_A": 2.038, "bader_charge_e": 1.15}, "Ti": {"coordination": 4.6, "bond_A": 1.97, "bader_charge_e": 2.07}, "N": {"coordination": 4.3, "bond_A": 1.933, "bader_charge_e": -2.45}}}, "gap_eV": {"r²SCAN+rVV10": 2.1, "HSE06": 3.09}}}}, "lowest_free_path_found": {"search": "PET-MAD relaxed 10 paths, towards 1 reversed state. The one that was kept, by its r²SCAN+rVV10 top, began as the route by the layered hexagonal structure, taken by single columns. It has 22 high summits in PET-MAD, of which r²SCAN+rVV10 refined 2.", "barrier_meV_per_formula_unit": {"r²SCAN+rVV10": 87.7, "r²SCAN": 84.2, "PBEsol": 85.1, "LDA": 88.7, "HSE06": 84.4}, "r²SCAN+rVV10": {"barrier_eV_per_cell": 4.21, "barrier_over_the_lowest_uniform_one": 0.43, "columns_at_the_top": {"under a fifth of the way": 13, "on their way": 1, "over four fifths of the way": 10}}, "top": {"r²SCAN+rVV10": {"a_A": 3.13, "c_A": 5.044, "c_over_a": 1.611, "mean_u": 0.4839, "least_and_most_buckling_of_a_column_A": [-0.64, 0.64], "volume_per_cation_site_A3": 21.39, "by_element": {"Al": {"coordination": 3.9, "bond_A": 1.885, "bader_charge_e": 2.5}, "Zn": {"coordination": 3.8, "bond_A": 2.014, "bader_charge_e": 1.09}, "Ti": {"coordination": 3.9, "bond_A": 1.917, "bader_charge_e": 2.06}, "N": {"coordination": 3.9, "bond_A": 1.889, "bader_charge_e": -2.42}}}, "gap_eV": {"r²SCAN+rVV10": 2.92, "HSE06": 4.01}}}, "changes": {"from": "AlN, stress-free", "the barrier to uniform reversal by the layered hexagonal structure, in meV per formula unit": {"r²SCAN+rVV10": -20.9, "r²SCAN": -20.4, "PBEsol": -20.5, "LDA": -21.7, "HSE06": -20.0, "methods_agree_on_the_sign": "yes"}, "the barrier on the lowest free path found, in meV per formula unit": {"r²SCAN+rVV10": -7.3, "r²SCAN": -7.2, "PBEsol": -7.4, "LDA": -7.3, "HSE06": -7.6, "methods_agree_on_the_sign": "yes"}, "the polarisation that reverses by the layered hexagonal structure, in μC/cm²": {"r²SCAN+rVV10": -1.7, "r²SCAN": -1.6, "PBEsol": -1.6, "LDA": -1.6, "methods_agree_on_the_sign": "yes"}}, "r²SCAN+rVV10_structure_at_the_top_by_the_layered_hexagonal_structure": {"cell_A": [[9.831, 0.0, 0.0], [0.0, 11.352, 0.0], [0.0, 0.0, 8.537]], "fractional_positions": {"Al": "0.0009 0.9998 0.9643; 0.1677 0.2487 0.9637; 0.0000 0.1671 0.2117; 0.1655 0.4160 0.2078; 0.9993 0.0008 0.4625; 0.1648 0.2488 0.4628; 0.9998 0.1665 0.7151; 0.1633 0.4150 0.7194; 0.9983 0.5000 0.9636; 0.1653 0.7520 0.9632; 0.0023 0.6657 0.2130; 0.1667 0.9174 0.2164; 0.9979 0.4998 0.4629; 0.1641 0.7510 0.4635; 0.0011 0.6658 0.7137; 0.1672 0.9183 0.7099; 0.3327 0.0005 0.9690; 0.4992 0.2495 0.9588; 0.3337 0.1673 0.2169; 0.4995 0.4139 0.2153; 0.5014 0.2471 0.4674; 0.3322 0.1639 0.7092; 0.3349 0.4993 0.9572; 0.5002 0.7522 0.9583; 0.3309 0.6665 0.2084; 0.4990 0.9193 0.2168; 0.5008 0.7522 0.4690; 0.3314 0.6695 0.7188; 0.4987 0.9201 0.7095; 0.6663 0.9993 0.9647; 0.8327 0.2492 0.9640; 0.6662 0.1667 0.2125; 0.8343 0.4145 0.2137; 0.6686 0.0000 0.4620; 0.8336 0.2483 0.4627; 0.6678 0.1647 0.7142; 0.8355 0.4150 0.7128; 0.6658 0.4984 0.9522; 0.8349 0.7514 0.9585; 0.8345 0.9194 0.2130; 0.6700 0.4993 0.4740; 0.8362 0.7523 0.4688; 0.6681 0.6688 0.7099; 0.8342 0.9189 0.7136", "Zn": "0.3322 0.0005 0.4579; 0.5000 0.4136 0.7127", "Ti": "0.3338 0.4991 0.4715; 0.6672 0.6656 0.2178", "N": "0.9996 0.0016 0.2265; 0.1648 0.2516 0.2270; 0.9993 0.1664 0.4782; 0.1624 0.4157 0.4793; 0.9997 0.0008 0.7290; 0.1656 0.2498 0.7284; 0.9998 0.1670 0.9772; 0.1666 0.4174 0.9761; 0.0000 0.4996 0.2269; 0.1669 0.7486 0.2276; 0.9994 0.6651 0.4777; 0.1571 0.9126 0.4762; 0.9992 0.4997 0.7284; 0.1656 0.7505 0.7279; 0.9990 0.6665 0.9777; 0.1638 0.9152 0.9798; 0.3327 0.0004 0.2120; 0.5014 0.2485 0.2301; 0.3316 0.1756 0.4759; 0.5036 0.4166 0.4635; 0.3324 0.9989 0.7406; 0.5006 0.2405 0.7257; 0.3331 0.1696 0.9800; 0.5007 0.4178 0.9881; 0.3303 0.5010 0.2296; 0.4967 0.7493 0.2298; 0.3337 0.6699 0.4792; 0.5089 0.9137 0.4759; 0.3240 0.5046 0.7259; 0.5006 0.7501 0.7258; 0.3342 0.6672 0.9760; 0.5024 0.9147 0.9801; 0.6679 0.0002 0.2262; 0.8335 0.2495 0.2269; 0.6691 0.1654 0.4775; 0.8345 0.4150 0.4763; 0.6679 0.9990 0.7293; 0.8335 0.2500 0.7285; 0.6669 0.1664 0.9779; 0.8317 0.4168 0.9790; 0.6687 0.4989 0.2325; 0.8370 0.7513 0.2296; 0.6683 0.6677 0.4766; 0.8341 0.9171 0.4769; 0.6758 0.5051 0.7231; 0.8344 0.7511 0.7258; 0.6672 0.6667 0.9784; 0.8339 0.9157 0.9785"}}, "run_times": ["one route's r²SCAN+rVV10 relaxations and elastic bands in our DFT code, with starts and steps from PET-MAD (96 atoms): 450 s on 8 vCPUs (AMD EPYC).", "a search for paths with PET-MAD, and its r²SCAN+rVV10 saddles in our DFT code, 2 runs (96 atoms): 2,509 to 4,017 s each on 16 vCPUs (Intel Xeon).", "r²SCAN+rVV10 single points in our DFT code, with a search for lower electronic states and Bader charges (96 atoms): 241 s on 16 vCPUs (AMD EPYC).", "the phases, bands and saddle relaxed again in r²SCAN, in our DFT code, with steps from PET-MAD (96 atoms): 411 s on 8 vCPUs (Intel Xeon).", "r²SCAN single points in our DFT code, with a search for lower electronic states (96 atoms): 769 s on 16 vCPUs (Intel Xeon).", "the phases, bands and saddle relaxed again in PBEsol, in our DFT code, with steps from PET-MAD (96 atoms): 308 s on 8 vCPUs (Intel Xeon).", "PBEsol single points in our DFT code, with a search for lower electronic states (96 atoms): 33 s on 16 vCPUs (AMD EPYC).", "the phases, bands and saddle relaxed again in LDA, in our DFT code, with steps from PET-MAD (96 atoms): 218 s on 8 vCPUs (AMD EPYC).", "LDA single points in our DFT code, with a search for lower electronic states (96 atoms): 30 s on 16 vCPUs (AMD EPYC).", "HSE06 single points in our DFT code, with a search for lower electronic states (96 atoms): 802 s on 16 vCPUs (Intel Xeon).", "r²SCAN+rVV10 single points in our DFT code, with a search for lower electronic states and Berry phases (96 atoms): 231 s on 16 vCPUs (AMD EPYC).", "r²SCAN single points in our DFT code, with a search for lower electronic states and Berry phases (96 atoms): 363 s on 16 vCPUs (Intel Xeon).", "PBEsol single points in our DFT code, with a search for lower electronic states and Berry phases (96 atoms): 218 s on 16 vCPUs (Intel Xeon).", "LDA single points in our DFT code, with a search for lower electronic states and Berry phases (96 atoms): 145 s on 16 vCPUs (Intel Xeon)."]}